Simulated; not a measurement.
{"formula": "TlCl", "space_group": "Cmcm", "property": "refractive index and optical absorption", "method": {"name": "r²SCAN+rVV10 by independent particles, moved to HSE06's gap, without excitons, local fields, phonons or spin–orbit coupling", "program": "dft", "known_error": "In our tests on 54 crystals with direct gaps over 1.2 eV, it missed the refractive index measured below the gap by 3% on average, while Abbe numbers were about a quarter too high, and absorption near the edge was often only half the measured."}, "notes": ["Local fields would lower the index and the absorption most for light polarised perpendicular to its layers. In our tests on four layered semiconductors, that index less the one within the layers was 0.2 to 0.6 too high, so a large birefringence may be half the real one, and a small one many times too small or of the wrong sign. If p, d or f levels of Tl form a band edge, spin–orbit coupling mixes them, which can shrink the spread between polarisations.", "The onsets share the error of HSE06's gap. In our tests on ten halides of Tl or Pb, HSE06 without spin–orbit coupling missed the measured gap by 0.3 eV on average, either way.", "In our tests on five halides of Tl or Pb, HSE06's gap with the coupling was 0.4 to 1.0 eV narrower than the measured one.", "Coordinates of k are in the reciprocal axes of the conventional cell.", "The remaining notes are on the crystal's structure and ground state.", "A real form can lie above another if it is made at high pressure or temperature. DFT can also misrank two forms, as r²SCAN puts rutile above anatase, and hcp Co above bcc.", "Without spin–orbit coupling, the gap in r²SCAN+rVV10 of a halide of Tl or Pb is typically about 10% too narrow.", "With spin–orbit coupling a gap in r²SCAN+rVV10 is usually too narrow, so it needn't be nearer the real one than the gap without."], "caution": "Some of these results are doubtful; see the notes after them.", "values": {"refractive_index_at_long_wavelengths": 2.22, "electronic_permittivity": 4.91, "refractive_index_at_589_nm": 2.33, "refractive_index_at_589_nm_by_polarisation": {"along a": 2.25, "along b": 2.35, "along c": 2.39}, "birefringence_at_long_wavelengths": 0.113, "birefringence_at_589_nm": 0.144, "abbe_number": 14, "onset_of_direct_absorption_at_1_per_μm_eV": 3.11, "onset_above_band_gap_eV": 0.09, "onset_of_direct_absorption_at_10_per_μm_eV": 3.83, "direct_absorption_at_589_nm_per_μm": 0, "efficiency_of_an_ideal_solar_cell_0.5_μm_thick_by_direct_absorption_percent": 3.3}, "measured": ["Measured on TlCl (Pm-3m): electronic permittivity 5.05 (from squared refractive index).", "Measured on TlCl (CsCl type, Pm-3m): electronic permittivity 5.1 (infrared reflectivity oscillator fit).", "Measured on TlCl (Pm-3m): refractive index 2.223 (at 650 nm, 298 K).", "Measured on TlCl (Pm-3m): refractive index 2.25 (at 600 nm).", "Measured on TlCl (Pm-3m): refractive index 2.193 (single crystal).", "Measured on TlCl (cubic, Pm-3m): refractive index 2.247 (at 589 nm).", "Measured on TlCl (Pm-3m): refractive index 2.247 (at 589 nm, 298 K).", "Measured on TlCl (CsCl type, Pm-3m): refractive index 2.223 (at 650 nm)."], "structure": {"cell": {"a": 4.131, "b": 11.875, "c": 4.788}, "sites": [["Tl", "4c", 0, 0.1107, 0.25], ["Cl", "4c", 0, 0.3606, 0.25]], "relaxed_in": "r²SCAN+rVV10", "starting_structure": "a calculated one from the Materials Project"}, "ground_state": {"method": "r²SCAN+rVV10", "program": "dft", "energy_above_hull_meV_per_atom": 14, "magnetic_order": "none"}, "notes_on_the_results": {"notes": ["Every transition is moved up by 0.39 eV, which makes the least direct gap 3.05 eV, as in HSE06. The band gap in HSE06 is 3.02 eV, and without phonons nothing is absorbed between the two.", "The transition across r²SCAN+rVV10's least direct gap, at a point near k = (0, 1, 0.4), is allowed: its Kane energy 2|p|²/m is 2.20 eV, as a mean over polarisations (0.00 along a, 0.00 along b and 6.6 along c).", "Some polarisation reaches 1 per μm at 3.06 eV, and at 3.54 eV all of them do, a spread of 0.48 eV. By axis, it is first reached at 3.54 eV along a, 3.40 eV along b and 3.06 eV along c.", "Up to 10 eV, the mean ε₂, smoothed, has peaks of 8.3 at 5.4 eV and 4.0 at 8.9 eV.", "Sunlight (AM1.5G) offers 1.8 mA/cm² above the band gap of 3.02 eV, of which a film 500 nm thick on a mirror, with no reflection at its front, absorbs 1.3. With only the radiative loss of a perfect absorber with that gap, a film's efficiency would be 3.3%.", "Spin–orbit coupling, which is left out, narrows the least direct gap by 0.18 eV, and may move the onsets by as much.", "The remaining notes are on the crystal's structure and ground state.", "The crystal lies 14 meV per atom above another structure of this formula, a measured one (COD 9008794) in space group Pm-3m."]}, "run_times": {"this_property": ["HSE06 single point with band energies (4 atoms, 72 k-points, bands at 5 k-points): 10 s on 16 vCPUs (AMD EPYC).", "r²SCAN+rVV10 single point with independent-particle optics, 2 runs (4 atoms, 144 k-points): 11 s (1 k-point for the optics, 10 empty bands) and 46 s (22 empty bands) on 4 vCPUs (AMD EPYC).", "Together these used 6.5 vCPU-minutes."]}}